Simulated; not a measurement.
{"formula": "C13H8ClNO4", "space_group": "Cc", "property": "electric field gradients and quadrupole couplings", "method": {"name": "r²SCAN+rVV10", "program": "dft", "known_error": "In our tests on 74 crystals, 83 quadrupole couplings of various elements lay typically 10% from the measured ones, and within 25% four times in five, though small ones can be far off."}, "notes": ["The gradients are for atoms at rest. Vzz is the tensor's principal value of largest size. A coupling is the size of eQVzz/h, for the isotope's tabulated quadrupole moment Q (Stone, IAEA, INDC(NDS)-0833, 2021). A site's number counts its element's sites in the structure's order.", "Our tests had no ²H, and no ¹⁴N in a molecule. Where water or a CH₃, NH₃ or NH₄ group turns, a measured coupling is an average, and can be far smaller.", "The remaining notes are on the crystal's structure and ground state.", "In a crystal of molecules, the gap in r²SCAN+rVV10 was typically 35 to 45% narrower than by G₀W₀ in our tests."], "caution": "Some of these results are doubtful; see the notes after them.", "structure": {"cell": {"a": 8.295, "b": 11.116, "c": 13.498, "beta": 109.01}, "sites": [["C", "4a", 0, 0.0562, 0], ["C", "4a", 0.0025, 0.1095, 0.8267], ["C", "4a", 0.1596, 0.1076, 0.0412], ["C", "4a", 0.1623, 0.1613, 0.8706], ["C", "4a", 0.1782, 0.2423, 0.5119], ["C", "4a", 0.222, 0.1822, 0.4347], ["C", "4a", 0.2431, 0.1621, 0.9784], ["C", "4a", 0.2843, 0.2457, 0.6151], ["C", "4a", 0.378, 0.1228, 0.4618], ["C", "4a", 0.4027, 0.2327, 0.0221], ["C", "4a", 0.4235, 0.4426, 0.3922], ["C", "4a", 0.4383, 0.184, 0.6416], ["C", "4a", 0.4855, 0.1228, 0.5653], ["H", "4a", 0.1061, 0.4246, 0.0866], ["H", "4a", 0.1355, 0.1805, 0.3549], ["H", "4a", 0.2243, 0.2027, 0.8201], ["H", "4a", 0.2463, 0.2961, 0.6726], ["H", "4a", 0.4134, 0.0758, 0.4016], ["H", "4a", 0.4416, 0.4877, 0.5509], ["H", "4a", 0.4421, 0.3903, 0.2425], ["H", "4a", 0.5219, 0.1834, 0.7222], ["O", "4a", 0.0229, 0.3052, 0.4817], ["O", "4a", 0.1576, 0.0687, 0.2085], ["O", "4a", 0.4, 0.1088, 0.1876], ["O", "4a", 0.4179, 0.3177, 0.0798], ["N", "4a", 0.245, 0.095, 0.1539], ["Cl", "4a", 0.2268, 0.489, 0.8384]], "relaxed_in": "r²SCAN+rVV10", "starting_structure": "a measured one from the Crystallography Open Database"}, "values": {"sites": {"C1": {"Vzz_1e21_V_per_m2": 3.08, "asymmetry": 0.36}, "C2": {"Vzz_1e21_V_per_m2": 3.28, "asymmetry": 0.25}, "C3": {"Vzz_1e21_V_per_m2": -2.74, "asymmetry": 0.8}, "C4": {"Vzz_1e21_V_per_m2": 2.92, "asymmetry": 0.18}, "C5": {"Vzz_1e21_V_per_m2": -3.81, "asymmetry": 0.8}, "C6": {"Vzz_1e21_V_per_m2": 2.54, "asymmetry": 0.22}, "C7": {"Vzz_1e21_V_per_m2": 1.97, "asymmetry": 0.6}, "C8": {"Vzz_1e21_V_per_m2": 2.39, "asymmetry": 0.26}, "C9": {"Vzz_1e21_V_per_m2": 3.18, "asymmetry": 0.09}, "C10": {"Vzz_1e21_V_per_m2": -3.4, "asymmetry": 0.88}, "C11": {"Vzz_1e21_V_per_m2": -3.43, "asymmetry": 0.53}, "C12": {"Vzz_1e21_V_per_m2": 2.94, "asymmetry": 0.11}, "C13": {"Vzz_1e21_V_per_m2": 2.9, "asymmetry": 0.08}, "H1": {"Vzz_1e21_V_per_m2": 2.9, "asymmetry": 0.07, "isotope": "2H", "quadrupole_coupling_size_MHz": 0.2, "highest_NQR_line_MHz": 0.153}, "H2": {"Vzz_1e21_V_per_m2": 2.9, "asymmetry": 0.05, "isotope": "2H", "quadrupole_coupling_size_MHz": 0.2, "highest_NQR_line_MHz": 0.153}, "H3": {"Vzz_1e21_V_per_m2": 2.9, "asymmetry": 0.07, "isotope": "2H", "quadrupole_coupling_size_MHz": 0.2, "highest_NQR_line_MHz": 0.154}, "H4": {"Vzz_1e21_V_per_m2": 2.88, "asymmetry": 0.07, "isotope": "2H", "quadrupole_coupling_size_MHz": 0.199, "highest_NQR_line_MHz": 0.153}, "H5": {"Vzz_1e21_V_per_m2": 2.86, "asymmetry": 0.05, "isotope": "2H", "quadrupole_coupling_size_MHz": 0.198, "highest_NQR_line_MHz": 0.151}, "H6": {"Vzz_1e21_V_per_m2": 2.85, "asymmetry": 0.06, "isotope": "2H", "quadrupole_coupling_size_MHz": 0.197, "highest_NQR_line_MHz": 0.151}, "H7": {"Vzz_1e21_V_per_m2": 2.79, "asymmetry": 0.06, "isotope": "2H", "quadrupole_coupling_size_MHz": 0.193, "highest_NQR_line_MHz": 0.147}, "H8": {"Vzz_1e21_V_per_m2": 2.9, "asymmetry": 0.06, "isotope": "2H", "quadrupole_coupling_size_MHz": 0.2, "highest_NQR_line_MHz": 0.153}, "O1": {"Vzz_1e21_V_per_m2": 15.7, "asymmetry": 0.41, "isotope": "17O", "quadrupole_coupling_size_MHz": 9.71, "highest_NQR_line_MHz": 2.83}, "O2": {"Vzz_1e21_V_per_m2": -22.3, "asymmetry": 0.65, "isotope": "17O", "quadrupole_coupling_size_MHz": 13.8, "highest_NQR_line_MHz": 3.87}, "O3": {"Vzz_1e21_V_per_m2": -21.8, "asymmetry": 0.68, "isotope": "17O", "quadrupole_coupling_size_MHz": 13.5, "highest_NQR_line_MHz": 3.77}, "O4": {"Vzz_1e21_V_per_m2": -14.3, "asymmetry": 0.05, "isotope": "17O", "quadrupole_coupling_size_MHz": 8.82, "highest_NQR_line_MHz": 2.65}, "N": {"Vzz_1e21_V_per_m2": -2.17, "asymmetry": 0.16, "isotope": "14N", "quadrupole_coupling_size_MHz": 1.07, "highest_NQR_line_MHz": 0.849}, "Cl": {"Vzz_1e21_V_per_m2": 35.2, "asymmetry": 0.16, "Vzz_axis": "towards a neighbouring C", "isotope": "35Cl", "quadrupole_coupling_size_MHz": 69.6, "highest_NQR_line_MHz": 34.9}}}, "ground_state": {"method": "r²SCAN+rVV10", "program": "dft", "energy_above_hull_meV_per_atom": 400, "magnetic_order": "none"}, "notes_on_the_results": {"notes": ["By Löwdin's projections, Cl's p orbital along the axis of Vzz holds 1.26 electrons, and the two across it 1.93 each on average. These counts move charge from anions to cations, so they compare only between sites with like neighbours, and to about 0.03 electron. In our tests such counts followed large changes of a gradient, but not always those of about 10%.", "Where the asymmetry is near 1, Vzz's sign and axis say little.", "The remaining notes are on the crystal's structure and ground state.", "Its volume ends 7% smaller and its cell's b ends 6% shorter than in the measured structure from which it began. The calculation leaves out thermal and zero-point expansion."]}, "run_times": {"this_property": ["r²SCAN+rVV10 single point with electric field gradients (54 atoms, 75 k-points): 32 s on 16 vCPUs (Intel Xeon).", "r²SCAN+rVV10 single point (54 atoms, 75 k-points): 33 s on 16 vCPUs (AMD EPYC).", "Together these used 17 vCPU-minutes."]}}